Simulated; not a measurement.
{"formula": "La7Ru4C9", "space_group": "C2/m", "property": "Mössbauer parameters", "of": {"nucleus": "99Ru"}, "method": {"name": "r²SCAN", "program": "dft", "known_error": "In our tests its isomer shifts missed 11 measured ones by 0.06 mm/s on average, of a range of 1.9."}, "notes": ["The parameters are for atoms at rest. Velocities are for the γ ray of 89.4 keV. The coupling is eQVzz, for the excited level's tabulated quadrupole moment Q of +231 mb (Stone, IAEA, INDC(NDS)-0833, 2021). A site's number counts its element's sites in the structure's order.", "The isomer shift is against Ru metal, from the density at the nucleus by a straight line that is fitted to the measured shifts of 11 sites. Four of those are complex ions, which we calculated in salts of our own choice. We haven't compared this nucleus's calculated couplings with measured ones."], "structure": {"cell": {"a": 11.988, "b": 5.425, "c": 11.946, "beta": 110.69}, "sites": [["La", "2a", 0, 0, 0], ["La", "4i", 0.1411, 0, 0.6181], ["La", "4i", 0.1443, 0, 0.3208], ["La", "4i", 0.3721, 0, 0.1558], ["Ru", "4i", 0.3595, 0, 0.859], ["Ru", "4i", 0.4355, 0, 0.5717], ["C", "2b", 0, 0.5, 0], ["C", "4i", 0.0814, 0, 0.8209], ["C", "4i", 0.1988, 0, 0.8578], ["C", "4i", 0.3926, 0, 0.3882], ["C", "4i", 0.3863, 0, 0.7102]], "relaxed_in": "r²SCAN", "starting_structure": "a guess, made by putting other elements into another crystal's structure, and relaxing or resizing it with learned potentials"}, "values": {"sites": {"Ru1": {"isomer_shift_mm_per_s": 0.17, "quadrupole_coupling_mm_per_s": 0.99, "Vzz_1e21_V_per_m2": 12.8, "asymmetry": 0.64, "Vzz_axis": "along b"}, "Ru2": {"isomer_shift_mm_per_s": 0.07, "quadrupole_coupling_mm_per_s": -1.31, "Vzz_1e21_V_per_m2": -16.9, "asymmetry": 0.63, "Vzz_axis": "towards a neighbouring C"}}, "mean_isomer_shift_mm_per_s": 0.12}, "ground_state": {"method": "r²SCAN", "program": "dft", "energy_above_hull_meV_per_atom": 0, "magnetic_order": "none"}, "notes_on_the_results": {"notes": ["By Löwdin's projections, Ru1's d orbitals hold 7.00 electrons, and dxy + dx²−y² − (dxz + dyz)/2 − dz² is −0.44, with z along the axis of Vzz; Ru2's d orbitals hold 7.05 electrons, and dxy + dx²−y² − (dxz + dyz)/2 − dz² is +0.26, with z along the axis of Vzz. These counts move charge from anions to cations, so they compare only between sites with like neighbours, and to about 0.03 electron. A positive imbalance makes Vzz more positive, but uneven p orbitals, which aren't counted, often outweigh it."]}, "run_times": {"this_property": ["r²SCAN single point with electric field gradients, 2 runs (20 atoms): 19 s (288 k-points) and 36 s (576 k-points) on 16 vCPUs (AMD EPYC).", "r²SCAN single point (20 atoms, 288 k-points): 31 s on 16 vCPUs (AMD EPYC).", "Together these used 23 vCPU-minutes."]}}